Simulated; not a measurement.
{"formula": "Co2B", "space_group": "I4/mcm", "property": "vacancy", "of": {"defect": "B vacancy", "charge": 0}, "method": {"name": "r²SCAN supercell, relaxed in a fixed cell", "program": "dft", "known_error": "In 25 pure metals the vacancy's energy was 0.3 eV from the measured one on average and up to 1.1 eV off; no alloy or metallic compound was checked, and of magnetic compounds only two oxides, whose O vacancies were 0.3 and 0.9 eV too high."}, "notes": ["It is in a ferromagnetic supercell of 96 atoms that repeats every 9.9 Å.", "In the compound the chemical potential of B is at most its element's, and wherever it is lower, the vacancy costs less by as much.", "The remaining notes are on the crystal's structure and ground state.", "r²SCAN puts the magnetic metals Cr, Fe and Co too low in energy beside many of their compounds, so one that has been made can seem unstable, most of all where that element is among its competing phases.", "r²SCAN can give a metal moments that are too large, or that the real one lacks, and can choose the wrong order."], "values": {"formation_energy_with_its_atom_put_in_its_element_eV": 1.28, "the_same_with_no_atom_moved_eV": 1.34, "element_as": "α-rhombohedral B (space group R-3m)", "change_of_net_moment_muB": 1.2}, "structure": {"cell": {"a": 4.925, "c": 4.256}, "sites": [["Co", "8h", 0.1688, 0.6688, 0], ["B", "4a", 0, 0, 0.25]], "relaxed_in": "r²SCAN", "starting_structure": "a measured one from the Crystallography Open Database"}, "ground_state": {"method": "r²SCAN", "program": "dft", "energy_above_hull_meV_per_atom": 9, "magnetic_order": "ferromagnetic"}, "notes_on_the_results": {"notes": ["Relaxing moves the nearest atoms: 8 Co by 0.03 Å inwards on average; 2 B by 0.03 Å outwards on average.", "A learned potential (PET-OMat) gave DFT its first guess, and found no other low minimum by pushing the atoms around this vacancy."]}, "run_times": {"this_property": ["The learned potential PET-OMat, relaxations of a supercell with a vacancy (95 atoms, 1 defect position): 40 s on 16 vCPUs (Intel Xeon).", "r²SCAN relaxation in a fixed cell, 2 runs (16 k-points, spin-polarised, 4 steps): 7.3 min (96 atoms) and 23 min (95 atoms) on 16 vCPUs.", "r²SCAN single point, 3 runs (spin-polarised): from 1.8 min (6 atoms, 3,200 k-points) to 51 min (95 atoms, 200 k-points) on 16 vCPUs (AMD EPYC), summing to 55 min.", "r²SCAN single point (6 atoms, 256 k-points, spin-polarised): 10 s on 4 vCPUs (AMD EPYC).", "Together these used 23 vCPU-hours.", "Its runs, timed or not, include those on the perfect crystal, but not any shared ones behind its element's energy."]}}